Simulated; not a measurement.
{"formula": "Zr3TiIn2", "space_group": "Cmmm", "property": "orbital make-up of the electronic states", "method": {"name": "r²SCAN, with Löwdin's projections of the states", "program": "our DFT code", "known_error": "In our tests on 61 crystals, our DFT code and VASP agreed within 0.05 eV on a centre and 1 point on a share nine times in ten, but another choice of orbitals often changes a share by 10 to 60% of itself, and typically moves a centre by 0.1 eV, or by 0.3 for an early metal's d and 0.7 for a metal's p."}, "notes": ["Our DFT code projects the states on free atoms' orbitals, made orthogonal by Löwdin's method, and our own script averages over energy, so counts and shares are approximate.", "A shell's centre is the mean energy of the middle 80% of its filled states, over all its element's atoms, and its marks are the means around their 10% and 90% points. Its count includes its share of the bonds, so a formally empty shell has one too.", "Energies are from the Fermi level, and states are counted down to −17 eV. A shell may have gaps between its marks, so its centre is a mean and needn't be a level. Weight in a distant band can pull a mark far out, and the centre too.", "Densities of states are of both spins, and are converged to about 5%, except beside narrow peaks and in dips. Those at the Fermi level are averaged over about 0.1 eV, so beside a steep edge they take in its tail.", "The rest of the states lies in shells that aren't named, such as most elements' outer s, or in no orbital, as between the atoms. Most metals' empty p shells aren't projected on, so their neighbours' counts and shares take in part of that weight.", "These states are calculated without spin–orbit coupling, which would split In 5p."], "values": {"filled_shells": {"Zr 4d": {"electrons_per_atom": 3.1, "centre_eV": -1.39, "lower_mark_eV": -3.7, "upper_mark_eV": -0.3}, "Ti 3d": {"electrons_per_atom": 2.8, "centre_eV": -1.08, "lower_mark_eV": -2.3, "upper_mark_eV": -0.3}, "In 5s": {"electrons_per_atom": 1.1, "centre_eV": -6.0, "lower_mark_eV": -8.1, "upper_mark_eV": -2.9}, "In 5p": {"electrons_per_atom": 2.4, "centre_eV": -2.5, "lower_mark_eV": -5.9, "upper_mark_eV": -0.6}}, "states_at_the_fermi_level_per_eV_per_atom": 0.76, "mean_states_per_eV_per_atom_in_ranges_from_the_fermi_level": {"−1.5 to 0 eV": 1.05, "−0.3 to 0 eV": 1.04, "0 to 0.3 eV": 0.63, "0 to 1.5 eV": 0.88}, "shares_at_the_fermi_level_percent": {"Zr 4d": 59, "Ti 3d": 18, "In 5p": 14, "In 5s": 1, "the rest": 8}, "states_at_the_fermi_level_per_eV_per_atom_of_its_element": {"Zr 4d": 0.9, "Ti 3d": 0.82, "In 5s": 0.02, "In 5p": 0.32}}, "structure": {"cell": {"a": 4.286, "b": 13.525, "c": 8.908}, "sites": [["Zr", "4k", 0, 0, 0.2485], ["Zr", "8n", 0, 0.3321, 0.2357], ["Ti", "4i", 0, 0.1747, 0], ["In", "2b", 0.5, 0, 0], ["In", "2c", 0.5, 0, 0.5], ["In", "4j", 0, 0.1691, 0.5]], "relaxed_in": "r²SCAN", "starting_structure": "a calculated one from the Alexandria database"}, "ground_state": {"method": "r²SCAN", "program": "our DFT code", "energy_above_hull_meV_per_atom": 44, "magnetic_order": "none"}, "notes_on_the_results": {"notes": ["Within 1.5 eV of the Fermi level the density of states, per eV and atom and averaged over about 0.1 eV, is highest (1.40) at +1.05 eV. Within 1.5 eV of the Fermi level it is lowest (0.60) at +0.65 eV."]}, "run_times": {"this_property": ["Our DFT code, r²SCAN single point with density of states (12 atoms, 324 k-points, 2,048-point k-mesh for the density of states): 50 s on 16 vCPUs (AMD EPYC)."]}}